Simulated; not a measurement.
{"formula": "YMnAlO5", "space_group": "Pbam", "property": "altermagnetism and spin splitting", "method": {"name": "r²SCAN+U (U = 1.7 eV on Mn)", "program": "dft", "known_error": "Its classing of a given order agreed with a second analysis for all 137 antiferromagnets in our tests, so it is as sure as the calculated order and structure."}, "notes": ["In the calculated order, spins are opposed in all of the Mn–Mn pairs at 2.74 Å and in none at 2.85 Å. The real crystal's pattern can be another.", "The remaining notes are on the crystal's structure and ground state.", "In our tests on oxides, the gap in r²SCAN with a U missed measured ones by 0.5 eV on average, and was about as often too wide as too narrow.", "r²SCAN+U can choose the wrong magnetic order, or give one to a crystal that really has none."], "values": {"is_altermagnet": false, "largest_spin_moment_within_a_sphere_μB": 2.57, "best_other_order_less_best_altermagnet_meV_per_magnetic_atom": -6.3}, "structure": {"cell": {"a": 7.208, "b": 8.365, "c": 5.587}, "sites": [["Y", "4g", 0.1339, 0.331, 0], ["Mn", "4e", 0, 0, 0.2551], ["Al", "4h", 0.1067, 0.6419, 0.5], ["O", "4f", 0, 0.5, 0.2797], ["O", "4g", 0.1614, 0.0557, 0], ["O", "4h", 0.1587, 0.0704, 0.5], ["O", "8i", 0.1041, 0.791, 0.2521]], "relaxed_in": "r²SCAN+U (U = 1.7 eV on Mn)", "starting_structure": "a guess, made by putting other elements into another crystal's structure, and relaxing or resizing it with learned potentials"}, "ground_state": {"method": "r²SCAN+U", "program": "dft", "energy_above_hull_meV_per_atom": 0, "magnetic_order": "antiferromagnetic"}, "notes_on_the_results": {"notes": ["It isn't an altermagnet, since a translation takes one spin's atoms to the other's, which makes the two spins' bands the same at every k-point. Of the orders that were searched, the best altermagnet lies 6.3 meV per Mn higher."]}}